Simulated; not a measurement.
{"formula": "BaTi2O5", "space_group": "C2", "property": "Seebeck coefficient against doping and temperature", "of": {"carriers": "holes"}, "method": {"name": "Boltzmann equation at a constant relaxation time, on HSE06's bands with spin–orbit coupling, as our own script fitted them to its levels and r²SCAN's", "program": "The DFT code and BoltzTraP2 26.3.1", "known_error": "In our only tests with gaps over 1 eV in r²SCAN, on three oxides and TiCoSb, whose gaps reach 2.2 eV, it fell short of all 14 measured coefficients, typically by a third. Our checks add no k-points between the lines that a note describes, so a value can occasionally be off by several times what they show, above all where many bands cross near an edge, as in a supercell."}, "notes": ["Each mass is that of one parabolic band with as many holes and the same conductivity or Seebeck coefficient.", "While one sign of carrier conducts, the coefficient depends on how the relaxation time changes with energy, and not on its length. The second set of values has scattering in proportion to the density of states, which in doped crystals missed measurements by more, nearly always falling short, and sometimes had the wrong sign.", "The highest power factor is sought among the dopings of 10¹⁷ to 10²¹ per cm³ that give the coefficient the carriers' own sign, and leave the Fermi level within 0.5 eV of the gap.", "Doping only moves the Fermi level in the static crystal's bands, which is crude at 10²¹ per cm³. Phonon drag and polarons are left out, and whether the crystal can be so doped or so heated isn't calculated.", "The remaining notes are on the crystal's structure and ground state.", "The gap in r²SCAN is typically 20 to 30% too narrow, by our tests."], "caution": "Some of these results are doubtful; see the notes after them.", "structure": {"cell": {"a": 16.902, "b": 3.926, "c": 9.475, "beta": 102.98}, "sites": [["Ba", "2a", 0, 0, 0], ["Ba", "4c", 0.1317, 0.9979, 0.4836], ["Ti", "4c", 0.0387, 0.4714, 0.7095], ["Ti", "4c", 0.1665, 0.5054, 0.1955], ["Ti", "4c", 0.2064, 0.5098, 0.8729], ["O", "2b", 0, 0.51, 0.5], ["O", "4c", 0.035, 0.0162, 0.7093], ["O", "4c", 0.0577, 0.5111, 0.2111], ["O", "4c", 0.1084, 0.5051, 0.9263], ["O", "4c", 0.1525, 0.5059, 0.6858], ["O", "4c", 0.1753, 0.0065, 0.1627], ["O", "4c", 0.2109, 0.5032, 0.3776], ["O", "4c", 0.2352, 0.0073, 0.8991]], "relaxed_in": "r²SCAN", "starting_structure": "a measured one from the Crystallography Open Database"}, "values": {"net_doping_per_cm3": [1e+18, 1e+19, 1e+20, 1e+21], "seebeck_coefficient_microvolt_per_K": {"300 K": [660, 462, 263, 73], "600 K": [711, 512, 314, 114], "900 K": [745, 547, 349, 153]}, "seebeck_coefficient_with_scattering_by_density_of_states_microvolt_per_K": {"300 K": [665, 467, 270, 106], "600 K": [735, 537, 339, 139], "900 K": [755, 556, 357, 149]}, "seebeck_coefficient_by_axis_microvolt_per_K": {"best conducting": {"300 K": [673, 475, 277, 82], "600 K": [721, 523, 324, 120], "900 K": [751, 553, 354, 154]}, "second": {"300 K": [612, 413, 211, -26], "600 K": [642, 444, 243, 30], "900 K": [688, 490, 292, 122]}, "third": {"300 K": [null, null, null, null], "600 K": [null, null, null, null], "900 K": [null, null, null, null]}}, "conductivity_over_relaxation_time_1e18_per_ohm_m_s": {"300 K": [0.0074, 0.074, 0.73, 6.1], "600 K": [0.0064, 0.064, 0.63, 5.8], "900 K": [0.0059, 0.059, 0.58, 5.4]}, "conductivity_over_relaxation_time_by_axis_1e18_per_ohm_m_s": {"best conducting": {"300 K": [0.017, 0.17, 1.7, 17], "600 K": [0.017, 0.17, 1.7, 16], "900 K": [0.016, 0.16, 1.6, 15]}, "second": {"300 K": [0.0048, 0.048, 0.45, 1.6], "600 K": [0.0026, 0.025, 0.24, 1.2], "900 K": [0.0017, 0.017, 0.16, 1.0]}, "third": {"300 K": [null, null, null, null], "600 K": [null, null, null, null], "900 K": [null, null, null, null]}}, "fermi_level_below_the_valence_band_top_eV": {"300 K": [-0.15, -0.09, -0.03, 0.07], "600 K": [-0.34, -0.22, -0.09, 0.07], "900 K": [-0.53, -0.36, -0.17, 0.05]}, "conductivity_mass_in_electron_masses": {"300 K": [3.8, 3.8, 3.9, 4.6], "600 K": [4.4, 4.4, 4.4, 4.9], "900 K": [4.8, 4.8, 4.8, 5.2]}, "seebeck_mass_in_electron_masses": {"300 K": [3.6, 3.6, 3.5, 2.5], "600 K": [2.7, 2.7, 2.6, 2.1], "900 K": [2.3, 2.3, 2.3, 2.1]}, "highest_power_factor_over_relaxation_time_1e10_W_per_m_K2_s": {"300 K": 6.1, "600 K": 9.2, "900 K": 13}, "doping_at_that_power_factor_per_cm3": {"300 K": 3e+20, "600 K": 4e+20, "900 K": 8e+20}, "seebeck_coefficient_at_that_power_factor_microvolt_per_K": {"300 K": 178, "600 K": 184, "900 K": 175}, "gap_of_these_bands_eV": 3.68}, "ground_state": {"method": "r²SCAN", "program": "dft", "energy_above_hull_meV_per_atom": 5, "magnetic_order": "none"}, "notes_on_the_results": {"notes": ["The bands are r²SCAN's, corrected by a fit to HSE06's own levels at 36 k-points. Near the edges the fit misses a point that is left out of it by about 2 meV, on average.", "The bands have a gap of 3.68 eV.", "Within 0.3 eV of their top, the valence bands have maxima at the zone-boundary point k = (0.5, 0.5, −0.5) (one valley). Here k is in the reciprocal axes of the conventional cell. Valleys with a barrier of under 15 meV between them count as one. Where two bands cross, the interpolation can make the crossing look like a valley.", "The sums count the calculated bands' states within 1.2 eV of the band edges, with BoltzTraP2's limit on the Fermi function's argument (fd._FD_XMAX) set to 60. For the second set, our script finds the mean squared velocity at each energy in bins of 0.005 meV, on up to eight randomly shifted k-meshes.", "BoltzTraP2 interpolated the bands from 382 k-points that symmetry leaves distinct, and misses further points near the edges by about 1 meV. The crystal's lattice planes lie up to 9.2 Å apart, so each k-point near a band edge was put on a line of 12 across the zone, at right angles to those planes. As a check, the sums were repeated with lines of half as many, and with a Fourier series that is smoother from one line to the next, each time with other random shifts. That changes the given tables of Seebeck coefficients and conductivities by 2% or less, with a coefficient's size taken as at least 86 μV/K and at most 500. The values along an axis are null wherever it conducts under 2% as well as the best, since the fit's errors of a few meV can exceed the bands' own dispersion along it.", "The values without an axis are for grains of all orientations side by side. In so low a symmetry the axes are the conductivity's principal ones, which are found anew at each doping and temperature. It can conduct under 5% as well along the third as it does at best, so the coefficient there is of little use."]}, "run_times": {"this_property": ["r²SCAN+SOC single point with band energies, 9 runs (24 atoms, 36 k-points): from 32 s (bands at 6 k-points) to 2.2 min (bands at 62 k-points) on 16 vCPUs, summing to 11 min.", "Gaussian-process model of a hybrid's correction to the bands, 3 runs: 1 to 3 s each on 4 vCPUs (AMD EPYC), summing to 6 s.", "HSE06+SOC single point with band energies, 4 runs (24 atoms, 15 k-points, light settings): from 2.2 min (bands at 6 k-points) to 4.8 min (bands at 9 k-points) on 32 vCPUs (AMD EPYC), summing to 13 min.", "BoltzTraP2, band interpolation and Boltzmann transport, 3 runs (24 atoms, 34 bands): from 40 s (196 irreducible k-points) to 48 s (382 irreducible k-points) on 4 vCPUs (AMD EPYC), summing to 2.2 min.", "BoltzTraP2, band interpolation and search for valleys (24 atoms, 34 bands, 137 irreducible k-points): 3 s on 4 vCPUs (AMD EPYC).", "Together these used 10 vCPU-hours."]}}